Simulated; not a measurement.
{"formula": "Nb2Co2InSb", "space_group": "I-42d", "property": "effective masses", "method": {"name": "r²SCAN without spin–orbit coupling or phonons, as the bare bands' conductivity masses, averaged over each edge's carriers at 300 K", "program": "The DFT code and BoltzTraP2 26.3.1", "known_error": "We have no test on the edges of a gap that may lie between d levels, whose masses depend strongly on the functional."}, "notes": ["A carrier's mass is the harmonic mean over directions.", "The distance to the next band is the least at one k-point, among the states within 0.1 eV of the edge.", "Spin–orbit coupling on its heavy atoms can change the masses markedly.", "Spin–orbit coupling splits a degenerate valence top, and can make the holes' density-of-states mass lighter.", "The remaining notes are on the crystal's structure and ground state.", "In an intermetallic compound, boride, carbide or silicide of a transition metal, the gap in r²SCAN can be too wide as well as too narrow."], "structure": {"cell": {"a": 5.924, "c": 11.856}, "sites": [["Nb", "8c", 0, 0, 0.2473], ["Co", "8d", 0.2622, 0.25, 0.125], ["In", "4a", 0, 0, 0], ["Sb", "4b", 0, 0, 0.5]], "relaxed_in": "r²SCAN", "starting_structure": "a calculated one from the Open Quantum Materials Database"}, "values": {"electron_mass_mₑ": 1.4, "electron_masses_by_direction_mₑ": {"in the ab plane": 1.3, "along c": 1.5}, "electron_density_of_states_mass_mₑ": 1.9, "effective_density_of_conduction_states_at_300_K_per_cm3": 6.6e+19, "conduction_bottom_at": "Γ", "distance_to_the_next_conduction_band_eV": 0.0, "hole_mass_mₑ": 0.53, "hole_masses_by_direction_mₑ": {"in the ab plane": 0.39, "along c": 1.8}, "hole_density_of_states_mass_mₑ": 0.98, "effective_density_of_valence_states_at_300_K_per_cm3": 2.4e+19, "valence_top_at": "Γ", "distance_to_the_next_valence_band_eV": 0.0}, "ground_state": {"method": "r²SCAN", "program": "dft", "energy_above_hull_meV_per_atom": 0, "magnetic_order": "none"}, "notes_on_the_results": {"notes": ["Two bands meet at the valence top."]}, "run_times": {"this_property": ["r²SCAN single point with band energies (12 atoms, 147 k-points, bands at 30 k-points): 23 s on 4 vCPUs (AMD EPYC).", "r²SCAN single point with band energies, 5 runs (12 atoms, 147 k-points): from 19 s (bands at 148 k-points) to 34 s (bands at 320 k-points) on 16 vCPUs (AMD EPYC), summing to 2.1 min.", "BoltzTraP2, band interpolation and Boltzmann transport (12 atoms, 10 bands, 467 irreducible k-points): 16 s on 4 vCPUs (AMD EPYC).", "Together these used 36 vCPU-minutes."]}}